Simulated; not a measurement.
{"formula": "C11H9CuIN3O", "space_group": "P-1", "property": "relaxed structure and formation energy", "method": {"name": "r²SCAN+rVV10", "program": "dft", "known_error": "On molecular and organic crystals with hydrogen in our tests, none with a Hubbard U, it put 14 formation energies 0.1 eV per atom below their measured enthalpies, and made volumes 5% too small, on average. Its competing phases and elements may have used one too. Put on one zero, their energies agreed within 0.13 meV per atom in nine of ten, but about one magnetic run in fifty ended in another state."}, "notes": ["The values with spin–orbit coupling rest on a further run, with no atom moved. All the others leave it out.", "The hull is built from a list of measured and predicted phases of these elements, in the same method. Most of those were relaxed by a learned potential and then loosely by DFT, which in a few left the potential's cell as it was.", "In our tests the cohesive energies of 22 transition metals missed by 0.4 eV per atom on average, and a compound carries its elements' errors in proportion.", "The formation energy leaves out zero-point energy, which matters with so much hydrogen.", "An organic compound can lie far above the hull and still keep, since its bonds change only over high barriers.", "The groups are judged by their atoms' distances, and leave out bonds to metals.", "A label such as C1 counts that element's sites, in the structure's order.", "The formation energy is relative to fcc Cu, graphite, O₂ molecules, N₂ molecules, H₂ molecules and solid I₂.", "Our list of phases has no other structure of this formula, so none was compared.", "r²SCAN binds monovalent Cu in halides too weakly against divalent Cu and the metal, by 0.3 to 0.5 eV for each Cu atom in our tests against measurement. So it makes the real CuCl, CuBr and CuI unstable, and halides with less Cu too stable.", "r²SCAN+rVV10 puts Cu's and Ag's filled d levels too high, so such a compound's gap is typically 0.6 to 1.1 eV too narrow, and can close."], "structure": {"cell": {"a": 8.567, "b": 8.754, "c": 9.231, "alpha": 69.69, "beta": 69.55, "gamma": 85.41}, "sites": [["Cu", "2i", 0.0652, 0.1041, 0.3617], ["C", "2i", 0.0077, 0.7411, 0.1603], ["C", "2i", 0.1254, 0.8056, 0.8685], ["C", "2i", 0.1474, 0.7538, 0.0205], ["C", "2i", 0.1445, 0.2136, 0.8588], ["C", "2i", 0.1548, 0.1609, 0.0148], ["C", "2i", 0.2213, 0.426, 0.2092], ["C", "2i", 0.3134, 0.713, 0.0358], ["C", "2i", 0.3301, 0.5588, 0.1597], ["C", "2i", 0.3469, 0.2637, 0.3883], ["C", "2i", 0.4536, 0.5382, 0.2307], ["C", "2i", 0.4614, 0.3892, 0.3463], ["O", "2i", 0.4257, 0.9479, 0.837], ["N", "2i", 0.0226, 0.1538, 0.1496], ["N", "2i", 0.2289, 0.2813, 0.3202], ["N", "2i", 0.4483, 0.8032, 0.9495], ["H", "2i", 0.0199, 0.7005, 0.2807], ["H", "2i", 0.1239, 0.4351, 0.1572], ["H", "2i", 0.2289, 0.8139, 0.7569], ["H", "2i", 0.2545, 0.2165, 0.7541], ["H", "2i", 0.2718, 0.1241, 0.0344], ["H", "2i", 0.3495, 0.1445, 0.4774], ["H", "2i", 0.4452, 0.6312, 0.5952], ["H", "2i", 0.4614, 0.0019, 0.2232], ["H", "2i", 0.4603, 0.3607, 0.8043], ["I", "2i", 0.2116, 0.8289, 0.4322]], "relaxed_in": "r²SCAN+rVV10", "before_relaxation": {"source": "a measured one from the Crystallography Open Database", "space_group": "P-1", "cell": {"a": 8.62, "b": 9.025, "c": 9.257, "alpha": 69.48, "beta": 69.5, "gamma": 84.87}, "sites": [["Cu", "2i", 0.0657, 0.1114, 0.3625], ["C", "2i", 0.0051, 0.7517, 0.1651], ["C", "2i", 0.1197, 0.7958, 0.8772], ["C", "2i", 0.1424, 0.7532, 0.0282], ["C", "2i", 0.1455, 0.204, 0.8552], ["C", "2i", 0.1572, 0.1615, 0.0098], ["C", "2i", 0.2182, 0.4306, 0.2152], ["C", "2i", 0.3086, 0.7112, 0.0425], ["C", "2i", 0.3246, 0.5586, 0.1673], ["C", "2i", 0.346, 0.2697, 0.3896], ["C", "2i", 0.4477, 0.537, 0.2382], ["C", "2i", 0.4578, 0.3907, 0.3506], ["O", "2i", 0.4207, 0.9369, 0.8443], ["N", "2i", 0.0274, 0.1635, 0.1426], ["N", "2i", 0.2268, 0.2881, 0.3233], ["N", "2i", 0.4446, 0.7945, 0.9564], ["H", "2i", 0.0149, 0.7213, 0.2684], ["H", "2i", 0.1355, 0.4445, 0.1692], ["H", "2i", 0.2106, 0.7961, 0.7857], ["H", "2i", 0.2382, 0.2027, 0.7658], ["H", "2i", 0.2588, 0.1303, 0.0225], ["H", "2i", 0.354, 0.1716, 0.4648], ["H", "2i", 0.4615, 0.6262, 0.6006], ["H", "2i", 0.473, 0.023, 0.215], ["H", "2i", 0.4783, 0.3802, 0.7898], ["I", "2i", 0.2201, 0.8451, 0.4283]]}}, "values": {"formation_energy_eV_per_atom": -0.012, "energy_above_hull_meV_per_atom": 297, "cohesive_energy_eV_per_atom": 4.96, "band_gap_eV": 1.31, "gap_is_direct": true, "least_direct_gap_eV": 1.31, "density_g_per_cm3": 2.13, "volume_Å3_per_atom": 11.69, "magnetic_order": "none", "formation_energy_with_spin_orbit_eV_per_atom": -0.011, "band_gap_with_spin_orbit_eV": 1.3, "least_direct_gap_with_spin_orbit_eV": 1.3, "covalent_groups_of_non_metals_per_formula_unit": {"C11H9N3O": 1}, "dimensions_of_bonding": 1, "is_polar": false, "nearest_neighbours_Å": {"O–H": 0.98, "C–H": 1.08, "C–N": 1.29, "C–C": 1.38, "Cu–N": 2.01, "H–I": 2.49}, "neighbours": {"Cu": "2 N at 2.01 and 2.02 Å (106° apart), 1 Cu at 2.49 Å and 2 I at 2.61 and 2.64 Å [CuN₂I₂ tetrahedron, angles 103 to 123°]", "C1, C4, C10 and C11": "1 H at 1.08 Å and 2 C at 1.38 to 1.40 Å (C–C–C 119°)", "C2, C5, C6 and C9": "1 H at 1.08 to 1.09 Å, 1 N at 1.34 Å and 1 C at 1.38 to 1.39 Å (N–C–C 122 to 124°)", "C3 and C8": "3 C at 1.39 to 1.48 Å", "C7": "1 N at 1.29 Å and 2 C at 1.47 and 1.48 Å", "O": "1 H at 0.98 Å and 1 N at 1.38 Å", "N1 and N2": "2 C at 1.34 Å (118° apart) and 1 Cu at 2.01 to 2.02 Å", "N3": "1 C at 1.29 Å and 1 O at 1.38 Å (C–N–O 113°)", "H1, H2, H3, H4, H5, H6, H7 and H9": "1 C at 1.08 to 1.09 Å", "H8": "1 O at 0.98 Å, facing 1 I at 2.49 Å (O–H···I 164°)", "I": "1 H at 2.49 Å (bonded to another atom) and 2 Cu at 2.61 and 2.64 Å (Cu–I–Cu 57°)"}, "shortest_distances_of_other_pairs_Å": {"Cu–C": 2.87}, "lowest_mixture_of_other_formulas": [{"formula": "C", "share_of_atoms": 0.394}, {"formula": "NH4I", "space_group": "P4/nmm", "share_of_atoms": 0.231, "formation_energy_eV_per_atom": -0.499, "structure_is_from": "the Materials Project"}, {"formula": "NH4CH2O2N", "space_group": "Ibam", "share_of_atoms": 0.211, "formation_energy_eV_per_atom": -0.731, "structure_is_from": "the Materials Project"}, {"formula": "NH3", "space_group": "P2_13", "share_of_atoms": 0.077, "formation_energy_eV_per_atom": -0.365, "structure_is_from": "the Materials Project"}, {"formula": "C3H6N6", "space_group": "P2_1/c", "share_of_atoms": 0.048, "formation_energy_eV_per_atom": -0.23}, {"formula": "Cu", "share_of_atoms": 0.038}], "energy_above_that_mixture_meV_per_atom": 297}, "measured": ["Measured at 90 K: a = 8.620 Å, b = 9.025 Å, c = 9.257 Å, α = 69.48°, β = 69.50° and γ = 84.87° (Argyle et al., CrystEngComm, 2014; COD 7216842). The relaxed volume is 3.7% smaller. In the measured cell, the relaxed fractional coordinates put every atom but H within 0.16 Å of its measured place, and every H within 0.26 Å. A measured place of H is often rough, above all where it was found with X-rays, which hardly see H and put it too near the atom that it is bonded to."], "notes_on_the_results": {"notes": ["DFT reaches this structure both by itself and after a learned potential has taken the relaxation's first steps. No distortion of lower symmetry was looked for, except any that an order of spins or orbitals brings, so the crystal may be unstable against one.", "The strongest bonds, judged by their lengths, form chains, and the shortest contact between those is H–I at 2.49 Å. Between atoms other than H it is C–O at 3.21 Å.", "No moments survive from a start with parallel spins.", "The band gap is direct, at the zone-boundary point k = (0.5, 0, 0). The valence bands are as high at the zone-boundary point k = (0.5, 0.5, 0.5), to within 0.01 eV. Here k is in the reciprocal axes of the conventional cell."]}, "run_times": {"relaxation_and_ground_state": ["The learned potential PET-MAD, first guess at the structure, which DFT may not use (52 atoms): 49 s on 4 vCPUs (AMD EPYC).", "r²SCAN+rVV10 single point, 3 runs (52 atoms): from 8 s (12 k-points) to 21 s (18 k-points, spin-polarised) on 16 vCPUs (AMD EPYC), summing to 46 s.", "r²SCAN+rVV10 relaxation, 4 runs (52 atoms): from 28 s (12 k-points, 11 steps) to 65 s (18 k-points, 19 steps) on 16 vCPUs (AMD EPYC), summing to 2.5 min.", "r²SCAN+rVV10 single point with band energies, 3 runs (52 atoms, 18 k-points): from 17 s (bands at 30 k-points) to 34 s (bands at 98 k-points) on 16 vCPUs (AMD EPYC), summing to 71 s.", "r²SCAN+rVV10+SOC single point with band energies (52 atoms, 12 k-points, bands at 13 k-points): 33 s on 16 vCPUs (AMD EPYC).", "Together these used 84 vCPU-minutes."]}}